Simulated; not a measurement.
{"formula": "Pd3GeBi2", "space_group": "Cmc2_1", "property": "Bader charges", "method": {"name": "r²SCAN, with Bader's analysis of the density", "program": "our DFT code", "known_error": "In our tests on over 100 crystals, our DFT code's and VASP's mean charges of an element differed by 0.01 e in the median, and by about 0.3 e at most, in perchlorates, where our DFT code's match a calculation with all the electrons."}, "notes": ["A Bader charge is not an oxidation state: in a salt it's usually smaller, and in an alloy it also counts how the atoms share the space.", "Our own script averages the atoms' charges, and gives any maximum of the density on a bond between two like atoms of a non-metal or metalloid to those atoms.", "Electrons between the atoms, as in an electride, count as an atom's unless the density has a maximum there.", "The values leave out spin–orbit coupling."], "values": {"mean_charges_e": {"Pd": -0.38, "Ge": 0.32, "Bi": 0.41}, "mean_basin_volumes_Å3": {"Pd": 18.7, "Ge": 15.8, "Bi": 25.0}}, "structure": {"cell": {"a": 12.043, "b": 6.871, "c": 5.893}, "sites": [["Pd", "4a", 0, 0.0561, 0], ["Pd", "8b", 0.1216, 0.4524, 0.0223], ["Ge", "4a", 0, 0.3, 0.3197], ["Bi", "8b", 0.172, 0.1707, 0.6989]], "relaxed_in": "r²SCAN", "starting_structure": "a calculated one from the Alexandria database"}, "ground_state": {"method": "r²SCAN", "program": "our DFT code", "energy_above_hull_meV_per_atom": 40, "magnetic_order": "none"}, "notes_on_the_results": {"notes": ["The remaining notes are on the crystal's structure and ground state.", "Spin–orbit coupling takes the ground state's density of states at the Fermi level from 0.31 to 0.38 per eV per atom."]}, "run_times": {"this_property": ["Our DFT code, r²SCAN single point with Bader charges (12 atoms, 360 k-points): 62 s on 4 vCPUs (AMD EPYC)."]}}